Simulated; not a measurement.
{"series": "A molecule breaks one of a surface atom's bonds (the etchant: HF; the proton's relay: NH₃; the atom's end groups: F₂; the atom's bonds to the solid: 2; the kind of bond: one to the solid)", "what_changes": "the surface and its site", "about": "These values are gathered from the members' own records, and the series may have further members that aren't given here. A pair of members is compared in the methods that have both. The methods disagree on it if two put it in opposite orders, each by more than any stated margin, and it's otherwise too close to tell if one is within that margin. Signs are counted likewise. A percentage is null where the mean size is within the margin. Agreement between methods doesn't show that they're right.", "quantities": [{"quantity": "the reaction energy, in eV", "methods_and_checks": ["Plane-wave PAW DFT on slabs in VASP 6.6.1, with no zero-point terms. A learned potential proposed the structures, r²SCAN+rVV10 converged them, and any other method is a single point on those. Where 17 saddles from the same search were set against experiments, mostly for small molecules on silicon and metals, r²SCAN+rVV10's energy from the gas was off by 0.38 eV on average (70% of their mean size), and too low in 16. Against seven measured activation energies of eliminations from silanes, halodisilanes and germanes in the gas, r²SCAN+rVV10 with zero-point terms was off by 0.18 eV on average (8%), and missed our mark on the changes between like reactions (0.28 eV off, or about 100% of their mean size). On those molecules ωB97M-V (7%) and CCSD(T) (5%) met our marks. The highest step of one atom's removal didn't predict the measured activation energies of eight whole etches of Si and SiO₂, and missed our mark. Three of those, all by halogens or their atoms, had a stage for which no path to a stable product was found, and the other five were off by 0.8 eV on average (about 80%). These checks, and any counts of repeated searches, are from calculations in our DFT code, another code. The quickest 26 of 28 steps that were searched afresh in both codes had the same sort of outcome, though in one a search found only a part of the path. Their r²SCAN+rVV10 barriers and other energies differed by a mean 0.018 eV (under 2%), and by at most 0.05 eV but for two reaction energies (0.13 and 0.28 eV), whose searches probably found different products. The other 2 weren't compared. RPBE has no dispersion term, so can put a state that dispersion binds, as it does a large adsorbed molecule, far too high. The methods' agreement is therefore also counted without it. A value “on a cluster” is a hybrid's on the slab, corrected to the named method on a cluster that is cut from it, and so isn't independent of that hybrid's."], "members": [{"member": "amorphous SiO₂ with 4.1 F per nm²; site 2; (*O)₂SiF₂; bond to *O (a back bond)", "note": "Its own record lists a doubt.", "r²SCAN+rVV10": -0.39, "CCSD(T) on a cluster": -0.3, "HSE06-D3(BJ)": -0.3, "rev-vdW-DF2": -0.31, "RPBE": -0.11, "ωB97M-V on a cluster": -0.34}, {"member": "α-quartz SiO₂(0001) with 9.7 F per nm²; site 1; (*O)₂SiF₂; bond to *O (a back bond)", "note": "Its own record lists a doubt. It's to the lowest product found, which is at another bond or site than the path. The path's own is -0.11 eV in r²SCAN+rVV10.", "r²SCAN+rVV10": -0.44, "HSE06-D3(BJ)": -0.28, "rev-vdW-DF2": -0.32, "RPBE": -0.08}], "agreement": {"margin": 0.03, "all methods but CCSD(T) on a cluster and RPBE and ωB97M-V on a cluster": {"on_each_member's_sign": {"agree": 2, "disagree": 0}, "on_each_pair's_order": {"agree": 0, "disagree": 0, "too_close_to_tell": 1}}, "all methods": {"on_each_member's_sign": {"agree": 2, "disagree": 0}, "on_each_pair's_order": {"agree": 0, "disagree": 0, "too_close_to_tell": 1}}, "HSE06-D3(BJ) against r²SCAN+rVV10": {"on_each_member's_sign": {"agree": 2, "disagree": 0}, "on_each_pair's_order": {"agree": 0, "disagree": 0, "too_close_to_tell": 1}, "mean_difference": 0.125, "mean_absolute_difference_as_percent_of_the_mean_size": 30.1, "mean_absolute_difference_in_changes_between_members_as_percent_of_their_mean_size": 140.0}, "rev-vdW-DF2 against r²SCAN+rVV10": {"on_each_member's_sign": {"agree": 2, "disagree": 0}, "on_each_pair's_order": {"agree": 0, "disagree": 0, "too_close_to_tell": 1}, "mean_difference": 0.1, "mean_absolute_difference_as_percent_of_the_mean_size": 24.1, "mean_absolute_difference_in_changes_between_members_as_percent_of_their_mean_size": 80.0}, "RPBE against r²SCAN+rVV10": {"on_each_member's_sign": {"agree": 2, "disagree": 0}, "on_each_pair's_order": {"agree": 0, "disagree": 0, "too_close_to_tell": 1}, "mean_difference": 0.32, "mean_absolute_difference_as_percent_of_the_mean_size": 77.1, "mean_absolute_difference_in_changes_between_members_as_percent_of_their_mean_size": 160.0}}}]}